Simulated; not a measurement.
{"formula": "Th4Cm3O14", "space_group": "C2/m", "property": "relaxed structure and formation energy", "method": {"name": "r²SCAN", "program": "dft", "known_error": "On compounds of Pa to Cm in our tests, with or without rVV10, it missed over 50 measured formation enthalpies by 0.07 to 0.08 eV per atom and 147 volumes by 2.2% on average."}, "notes": ["DFT took every step of the relaxation. No distortion of lower symmetry was looked for, except any that an order of spins or orbitals brings, so the crystal may be unstable against one.", "The values with spin–orbit coupling rest on a further run, with no atom moved and the spins started along c. All the others leave it out. With Pa to Cm we haven't tested the coupling's effect on the formation energy against measurement, and it can differ much between functionals and between programs.", "The hull is built from a list of measured and predicted phases of these elements, in the same method. Most of those were relaxed by a learned potential and then loosely by DFT, which in a few left the potential's cell as it was.", "In our tests the cohesive energies of Th to Cm missed by up to 1 eV per atom.", "The density takes Cm's mass number as 247.", "A label such as Th1 counts that element's sites, in the structure's order.", "The formation energy is relative to fcc Th, antiferromagnetic distorted double hcp Cm and O₂ molecules.", "Our list of phases has no other structure of this formula, so none was compared.", "Nearly all the compounds of Cm from which the hull is built are copies of like elements' compounds, so a missing competing phase is likelier than usual.", "A partly filled 5f shell has several states in r²SCAN, and a calculation can end in one that is up to 0.1 eV per atom above the lowest, with another gap and another ranking of the magnetic orders.", "The moments on curium are the spins alone, without the orbital moment, which opposes the spin and is usually as large or larger. The real moments on curium, and their order, may be quite different, or they may vanish.", "r²SCAN can choose the wrong magnetic order, or give one to a crystal that really has none."], "caution": "Some of these results are doubtful; see the notes after them.", "values": {"formation_energy_eV_per_atom": -3.673, "energy_above_hull_meV_per_atom": 21, "cohesive_energy_eV_per_atom": 7.24, "band_gap_eV": 0.44, "gap_is_direct": false, "least_direct_gap_eV": 0.51, "density_g_per_cm3": 10.68, "volume_Å3_per_atom": 14.02, "magnetic_order": "antiferromagnetic", "kind_of_order_is_decided_in_this_method": true, "net_moment_μB_per_formula_unit": 0.0, "formation_energy_with_spin_orbit_eV_per_atom": -3.695, "band_gap_with_spin_orbit_eV": 0.48, "dimensions_of_bonding": 3, "is_polar": false, "nearest_neighbours_Å": {"Cm–O": 2.36, "Th–O": 2.39}, "neighbours": {"Th1 and Th2": "8 O at 2.39 to 2.42 Å [ThO₈ cube]", "Cm1 and Cm2": "8 O at 2.36 to 2.38 Å [CmO₈ cube]", "O1, O2 and O3": "2 Cm at 2.36 to 2.38 Å and 2 Th at 2.39 to 2.41 Å", "O4": "1 Cm at 2.37 Å and 3 Th (2 at 2.41 and 1 at 2.42 Å)"}, "shortest_distances_of_other_pairs_Å": {"Th–Th": 3.87, "Th–Cm": 3.89, "Cm–Cm": 3.9}, "lowest_mixture_of_other_formulas": [{"formula": "ThO2", "space_group": "Fm-3m", "share_of_atoms": 0.571, "formation_energy_eV_per_atom": -4.194, "structure_is_from": "the Materials Project"}, {"formula": "CmO2", "space_group": "Fm-3m", "share_of_atoms": 0.429, "formation_energy_eV_per_atom": -3.026}], "energy_above_that_mixture_meV_per_atom": 21}, "structure": {"cell": {"a": 12.33, "b": 5.522, "c": 8.734, "beta": 98.12}, "sites": [["Th", "4i", 0.1414, 0, 0.4279], ["Th", "4i", 0.2864, 0, 0.8586], ["Cm", "2a", 0, 0, 0], ["Cm", "4i", 0.429, 0, 0.2849], ["O", "4h", 0, 0.2564, 0.5], ["O", "8j", 0.0686, 0.2498, 0.2127], ["O", "8j", 0.1407, 0.2493, 0.928], ["O", "8j", 0.2129, 0.2531, 0.6445]], "relaxed_in": "r²SCAN", "before_relaxation": {"source": "a guess, made by putting other elements into another crystal's structure, with its cell estimated from like compounds, by learned potentials and a fit to DFT's volumes", "space_group": "C2/m", "cell": {"a": 12.382, "b": 5.54, "c": 8.76, "beta": 98.1}, "sites": [["Th", "4i", 0.1419, 0, 0.4282], ["Th", "4i", 0.2861, 0, 0.8582], ["Cm", "2a", 0, 0, 0], ["Cm", "4i", 0.4291, 0, 0.2851], ["O", "4h", 0, 0.2555, 0.5], ["O", "8j", 0.0691, 0.2498, 0.2129], ["O", "8j", 0.1409, 0.2496, 0.9279], ["O", "8j", 0.2129, 0.2526, 0.6441]]}}, "notes_on_the_results": {"notes": ["Through its 8 O, Th1 shares edges with 6 Th and 6 Cm. Through its 8 O, Th2 shares edges with 5 Th and 7 Cm. Through its 8 O, Cm1 shares edges with 8 Th and 4 Cm. Through its 8 O, Cm2 shares edges with 9 Th and 3 Cm.", "The relaxed crystal is itself among the listed phases, one built by analogy with a form of Ce₃Th₄O₁₄.", "Thorium and curium have no stable isotopes, so this crystal is radioactive.", "Its gap is called direct or indirect in the zone of the magnetic cell, which is twice as large as the crystal's primitive cell and folds its bands. r²SCAN puts the filled 5f levels of curium too high and the empty ones too low, so the real gap may be much wider than r²SCAN's, as it was by 1.5 to 2 eV in our tests of three dioxides.", "Spin–orbit coupling changes the gap by at most a third, and on average narrows the direct gaps by under a third of the least one, so the bands are taken not to be inverted by it. Its band edges weren't searched for again with spin–orbit coupling, so its gap with that may be too wide."]}, "run_times": {"relaxation_and_ground_state": ["r²SCAN single point (21 atoms, 30 k-points, spin-polarised): 1.7 min on 4 vCPUs (Intel Xeon).", "r²SCAN single point, 19 runs (spin-polarised): from 20 s (21 atoms, 96 k-points, light settings) to 2.1 min (21 atoms, 320 k-points) on 16 vCPUs, summing to 18 min.", "r²SCAN relaxation, 3 runs (spin-polarised): from 1.8 min (42 atoms, 36 k-points, 6 steps) to 5.9 min (21 atoms, 162 k-points, 7 steps) on 16 vCPUs, summing to 9.9 min.", "r²SCAN single point with band energies, 3 runs (42 atoms, spin-polarised): from 57 s (24 k-points, bands at 12 k-points) to 4.6 min (160 k-points, bands at 72 k-points) on 16 vCPUs (Intel Xeon), summing to 7.7 min.", "r²SCAN+SOC single point with band energies (42 atoms, 24 k-points, bands at 12 k-points): 14 min on 16 vCPUs (Intel Xeon).", "Together these used 13 vCPU-hours."]}}